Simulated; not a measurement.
{"formula": "CaScPd", "space_group": "P4/nmm", "property": "plasma frequency and Fermi velocity", "method": {"name": "r²SCAN", "program": "The DFT code and BoltzTraP2 26.3.1", "known_error": "In our tests on 28 metals, its plasma frequencies missed the measured ones by 13% in the median and were mostly too high, most of all in the magnets Fe and FeSn, at 1.7 and 2.6 times the measured."}, "notes": ["BoltzTraP2 interpolated the bands from 324 irreducible k-points. The sums over the Fermi surface are at 300 K, without spin–orbit coupling. The plasma frequency is Drude's, unscreened. All electrons are taken to have one mean free path λ, which isn't calculated. Correlations that make electrons heavier are left out."], "structure": {"origin_choice": 2, "cell": {"a": 4.479, "c": 7.505}, "sites": [["Ca", "2c", 0.25, 0.25, 0.3655], ["Sc", "2a", 0.75, 0.25, 0], ["Pd", "2c", 0.25, 0.25, 0.7924]], "relaxed_in": "r²SCAN", "starting_structure": "a calculated one from the Alexandria database"}, "values": {"plasma_frequency_eV": 3.22, "rms_fermi_velocity_1e5_m_per_s": 3.13, "resistivity_times_mean_free_path_1e-16_ohm_m2": 16.2, "lowest_plasma_frequency_eV": 2.75, "highest_plasma_frequency_eV": 3.43, "resistivity_times_mean_free_path_along_best_axis_1e-16_ohm_m2": 14.4, "resistivity_times_mean_free_path_along_worst_axis_1e-16_ohm_m2": 21.6}, "ground_state": {"method": "r²SCAN", "program": "dft", "energy_above_hull_meV_per_atom": 40, "magnetic_order": "none"}, "notes_on_the_results": {"notes": ["The plasma frequency is 3.43 eV in the ab plane and 2.75 along c, with a root mean square of 3.22. On their own k-mesh, these sums have 1.02 states per eV and atom at the Fermi level.", "The resistivity times λ is 14.4 × 10⁻¹⁶ Ω m² in the ab plane and 21.6 along c, with a harmonic mean of 16.2."]}, "run_times": {"this_property": ["r²SCAN single point with band energies, 2 runs (6 atoms, 294 k-points): 14 s (bands at 60 k-points) and 14 s (bands at 147 k-points) on 4 vCPUs (AMD EPYC).", "r²SCAN single point with band energies, 3 runs (6 atoms, 294 k-points): from 8 s (bands at 324 k-points) to 11 s (bands at 320 k-points) on 16 vCPUs (AMD EPYC), summing to 28 s.", "BoltzTraP2, band interpolation and Boltzmann transport, 3 runs (6 atoms, 5 bands): from 3 s (60 irreducible k-points) to 4 s (324 irreducible k-points) on 4 vCPUs (AMD EPYC), summing to 10 s.", "Together these used 10 vCPU-minutes."]}}